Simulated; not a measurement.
{"conductor": "CuAl2 (θ phase)", "space_group": "I4/mcm (140)", "shape": "a free-standing (110) film with both faces ending in Al that, as cut, lies 1.35 Å above the next layer, of Al", "atoms_in_the_bare_cut's_repeat": "Al10Cu4", "cover_on_the_upper_face": "Cl", "nominal_thickness_nm_at_r²SCAN's_lattice": 0.99, "series": ["The (110) films of CuAl2 (θ phase) with both faces ending in Al that, as cut, lies 1.35 Å above the next layer, of Al, with Cl on the upper face", "Covers on the 0.99 nm (110) film of CuAl2 (θ phase) with both faces ending in Al that, as cut, lies 1.35 Å above the next layer, of Al"], "about": "The ballistic conductance counts the channels that are open along the current, with the atoms at rest. It's the most that this perfect periodic structure could pass, with ideal contacts, and isn't a resistivity: a real line conducts far less once it's longer than a mean free path, and roughness can scatter its surface's states most.", "method": "Plane-wave PAW DFT in VASP, in r²SCAN, PBEsol and RPBE, at 450 eV, with the datasets Al, Cl and Cu, about 13 Å of vacuum and no dipole correction. The structure is r²SCAN's, and in PBEsol and RPBE it's scaled evenly to that method's own bulk volume, without being relaxed again. The self-consistent run, which gives the work function, has a Gaussian smearing of 0.06 eV, and k-points that span 60 Å or more. In its fixed potential we took the bands and their slopes at 240 k-points in r²SCAN. Our own script then continued each level linearly across its cell of that mesh, found the chemical potential at 300 K, and averaged the number of open channels over the electrons' energies. The bulk's values are calculated likewise, along the same direction. The nominal thickness is that of a layer that holds the conductor's atoms at the bulk's mean volume for an atom. The adsorption energy is over the bare film and half of a molecule of Cl2, at 0 K and with no zero-point energy, so a negative one binds. 1 fΩ m² is 10⁻¹⁵ Ω m², and one quantum is 77.5 µS.", "structure_found_by": "It's a flat cut through the crystal. It keeps r²SCAN's bulk lattice along its plane, in the shortest repeat. PBEsol relaxed all its atoms, both as cut and from a shaken start with no symmetry. The shaken one ended no lower, to within 6 meV, so r²SCAN then relaxed the other. Longer repeats and other packings weren't searched, so it needn't be the lowest form, and a real film might reconstruct or break up. One Cl atom in each repeat was then set on the upper face at 6 places in turn, and the whole film was shaken and relaxed in PBEsol. Those ended up to 0.89 eV apart, and r²SCAN relaxed the lowest, in any symmetry that it nearly had and that cost it no energy. Other coverages, other orders and starts beneath the face weren't tried. The cover has one atom in each repeat of the bare film, or 4.9 per nm². It's perfectly ordered, so it changes the bands but scatters nothing. Its atoms lie 4.8 Å apart, in rows that are 4.2 Å apart and run at 0° to [001] and 61° to [1-1-1]. r²SCAN's relaxation has 0.1 eV of smearing, and k-points that span 40 Å or more. With those it also tried a start with parallel moments and one with mixed signs. No moment of 0.1 μB stayed that lowers the cell by 3 meV, so the final runs start with no spin.", "tests": "Our sums gave free electrons' exact conductance within 1% in one, two and three dimensions, but they can miscount at a node or a small gap, usually upwards, unless the mesh there is very fine. Several metals' bulk conductances are within about 1% of those that a second code, our DFT code, gave by another method, and CoSi's and CuAl2's within 3%. A finer mesh moved most tested bulks' by at most about 1%. In seven films, of Cu, Ru, Mo, NiAl, MoP, CoSi and NbAs, a cutoff of 600 eV, 5 Å more vacuum, denser k-points or a finer mesh for the bands moved r²SCAN's conductance by at most 1.1%, its excess energy by 0.4% and its work function by 0.03 eV (0.7%). ", "lab_check": "The conductance hasn't been checked against measurements. The work functions missed our check, on 24 clean faces of ten elements, in films of 1.5 nm or more, against Derry, Kern and Worth's recommended values (as arXiv:1902.07811 quotes them). On average r²SCAN's were 0.28 eV (5.9%) off, PBEsol's 0.20 eV (4.2%) and RPBE's 0.41 eV (8.7%), mostly too low, where our mark was 5%. Their changes between faces were 38 to 43% off, against a mark of 35%, though about 89% had the right sign.", "results": {"r²SCAN": {"ballistic_conductance_along": {"[001]": {"in_quanta_of_2e2_over_h_per_nm_of_width": 7.16, "per_area_of_the_cross_section_per_fOhm_m2": 0.561, "the_bulk's_per_fOhm_m2": 1.11, "over_the_bulk's": 0.503, "over_the_bare_film's": 0.615, "quanta_with_the_chemical_potential_shifted_by_eV": {"-0.2": 7.25, "-0.1": 7.23, "+0.1": 6.09, "+0.2": 5.64}, "conductivity_over_the_bulk's_if_all_states_had_one_lifetime": 0.306}, "[1-1-1]": {"in_quanta_of_2e2_over_h_per_nm_of_width": 6.97, "per_area_of_the_cross_section_per_fOhm_m2": 0.546, "the_bulk's_per_fOhm_m2": 0.955, "over_the_bulk's": 0.572, "over_the_bare_film's": 0.583, "quanta_with_the_chemical_potential_shifted_by_eV": {"-0.2": 7.22, "-0.1": 7.24, "+0.1": 6.28, "+0.2": 5.97}, "conductivity_over_the_bulk's_if_all_states_had_one_lifetime": 0.379}}, "density_of_states_at_the_chemical_potential_per_eV_and_atom_of_the_conductor": 0.318, "the_bulk's_density_of_states": 0.309, "mean_of_the_two_faces'_work_functions_eV": 4.47, "adsorption_energy_eV_per_atom": -2.59}, "PBEsol": {"lengths_scaled_by": 1.0025, "ballistic_conductance_along": {"[001]": {"in_quanta_of_2e2_over_h_per_nm_of_width": 7.26, "per_area_of_the_cross_section_per_fOhm_m2": 0.568, "the_bulk's_per_fOhm_m2": 1.14, "over_the_bulk's": 0.496, "over_the_bare_film's": 0.613, "quanta_with_the_chemical_potential_shifted_by_eV": {"-0.2": 7.25, "-0.1": 7.55, "+0.1": 6.07, "+0.2": 5.73}, "conductivity_over_the_bulk's_if_all_states_had_one_lifetime": 0.289}, "[1-1-1]": {"in_quanta_of_2e2_over_h_per_nm_of_width": 7.18, "per_area_of_the_cross_section_per_fOhm_m2": 0.561, "the_bulk's_per_fOhm_m2": 0.983, "over_the_bulk's": 0.571, "over_the_bare_film's": 0.579, "quanta_with_the_chemical_potential_shifted_by_eV": {"-0.2": 7.18, "-0.1": 7.39, "+0.1": 6.45, "+0.2": 6.4}, "conductivity_over_the_bulk's_if_all_states_had_one_lifetime": 0.376}}, "density_of_states_at_the_chemical_potential_per_eV_and_atom_of_the_conductor": 0.356, "the_bulk's_density_of_states": 0.327, "mean_of_the_two_faces'_work_functions_eV": 4.44, "adsorption_energy_eV_per_atom": -2.44}, "RPBE": {"lengths_scaled_by": 1.0202, "ballistic_conductance_along": {"[001]": {"in_quanta_of_2e2_over_h_per_nm_of_width": 6.94, "per_area_of_the_cross_section_per_fOhm_m2": 0.533, "the_bulk's_per_fOhm_m2": 1.13, "over_the_bulk's": 0.472, "over_the_bare_film's": 0.591, "quanta_with_the_chemical_potential_shifted_by_eV": {"-0.2": 7.09, "-0.1": 7.51, "+0.1": 5.82, "+0.2": 5.82}, "conductivity_over_the_bulk's_if_all_states_had_one_lifetime": 0.268}, "[1-1-1]": {"in_quanta_of_2e2_over_h_per_nm_of_width": 7.22, "per_area_of_the_cross_section_per_fOhm_m2": 0.554, "the_bulk's_per_fOhm_m2": 0.971, "over_the_bulk's": 0.57, "over_the_bare_film's": 0.574, "quanta_with_the_chemical_potential_shifted_by_eV": {"-0.2": 7.2, "-0.1": 7.48, "+0.1": 6.59, "+0.2": 6.86}, "conductivity_over_the_bulk's_if_all_states_had_one_lifetime": 0.375}}, "density_of_states_at_the_chemical_potential_per_eV_and_atom_of_the_conductor": 0.365, "the_bulk's_density_of_states": 0.335, "mean_of_the_two_faces'_work_functions_eV": 4.38, "adsorption_energy_eV_per_atom": -2.23}}, "agreement_on_the_conductance_per_area": {"[001]": {"range_across_methods_as_percent_of_their_mean": 6, "it_is": "below the bulk's in every method"}, "[1-1-1]": {"range_across_methods_as_percent_of_their_mean": 3, "it_is": "below the bulk's in every method"}}, "inside_the_film": {"about": "In r²SCAN. The shares of the conductance along [001] weigh each state by its projections on the atoms' spheres, which favour d orbitals.", "layers": 9, "spacings_of_the_top_layers_in_the_bulk_and_here_A": [[1.349, 1.38], [0.77, 0.666], [0.77, 0.875]], "the_cover": {"atoms_per_nm2": 4.9, "height_over_the_conductor's_highest_atom_A": 1.8, "bonds_within_1.25_times_its_shortest_A": {"Al": [2.34, 2.34]}, "percent_of_the_conductance": 2.4}, "percent_of_the_conductance_by_layer_from_the_top": [["Al2", 6.8], ["Al", 4.4], ["Cu2", 22.9], ["Al", 5.5], ["Al2", 9.6], ["Al", 4.8], ["Cu2", 28.5], ["Al", 4.4], ["Al2", 10.8]]}, "structure_in_r²SCAN": {"repeat_A": [[4.7938, 0.0, 0.0], [2.3969, 4.2391, 0.0]], "currents'_directions": {"[001]": [1.0, 0.0, 0.0], "[1-1-1]": [0.492, -0.87, 0.0]}, "atoms_A": [["Al", 4.762, 3.498, 7.515], ["Al", 0.007, 0.753, 7.515], ["Al", 2.385, 2.126, 8.748], ["Cu", 3.583, 4.245, 9.668], ["Cu", 5.98, 4.245, 9.661], ["Al", 4.781, 2.126, 10.34], ["Al", 2.398, 3.468, 11.766], ["Al", 2.371, 0.784, 11.766], ["Al", 4.781, 2.126, 13.025], ["Cu", 5.98, 4.245, 13.876], ["Cu", 3.583, 4.245, 13.923], ["Al", 2.385, 2.126, 14.566], ["Al", 4.819, 3.405, 15.945], ["Al", -0.05, 0.847, 15.945], ["Cl", 1.186, 0.006, 17.747]]}, "run_times": ["r²SCAN relaxation of a bulk crystal, in VASP, 4 runs (1 to 6 atoms): 12 to 274 s each on 16 vCPUs (AMD EPYC).", "r²SCAN bands of a bulk crystal, in VASP (6 atoms): 454 s on 32 vCPUs (AMD EPYC).", "PBEsol relaxation of a bulk crystal, in VASP, 4 runs (1 to 6 atoms): 6 to 126 s each on 16 vCPUs (AMD EPYC).", "PBEsol bands of a bulk crystal, in VASP (6 atoms): 163 s on 32 vCPUs (AMD EPYC).", "RPBE relaxation of a bulk crystal, in VASP, 4 runs (1 to 6 atoms): 6 to 134 s each on 16 vCPUs (AMD EPYC).", "RPBE bands of a bulk crystal, in VASP (6 atoms): 176 s on 32 vCPUs (Intel Xeon).", "PBEsol relaxation of a film, in VASP, 9 runs (14 to 15 atoms): 198 to 2,136 s each on 16 vCPUs (AMD EPYC, Intel Xeon).", "r²SCAN relaxation of a film, in VASP, 2 runs (14 to 15 atoms): 891 to 2,022 s each on 16 vCPUs (AMD EPYC, Intel Xeon).", "r²SCAN single point of a film, in VASP, 5 runs (14 to 15 atoms): 429 to 1,926 s each on 16 vCPUs (AMD EPYC, Intel Xeon).", "r²SCAN bands of a film, in VASP, 2 runs (14 to 15 atoms): 2,291 to 4,941 s each on 16 vCPUs (AMD EPYC).", "r²SCAN single point of a bulk crystal, in VASP, 2 runs (1 to 6 atoms): 20 to 382 s each on 16 vCPUs (AMD EPYC).", "PBEsol bands of a film, in VASP, 2 runs (14 to 15 atoms): 735 to 2,404 s each on 16 vCPUs (Intel Xeon).", "PBEsol single point of a bulk crystal, in VASP, 2 runs (1 to 6 atoms): 5 to 424 s each on 16 vCPUs (AMD EPYC).", "RPBE bands of a film, in VASP, 2 runs (14 to 15 atoms): 791 to 1,395 s each on 16 vCPUs (Intel Xeon).", "RPBE single point of a bulk crystal, in VASP, 2 runs (1 to 6 atoms): 37 to 441 s each on 16 vCPUs (AMD EPYC).", "PBEsol relaxation of a film, in VASP, which ended unfinished (15 atoms): 2,238 s on 16 vCPUs (AMD EPYC).", "r²SCAN relaxation of a molecule, in VASP, 2 runs (2 atoms): 20 to 36 s each on 16 vCPUs (Intel Xeon).", "r²SCAN single point of a molecule, in VASP (2 atoms): 18 s on 16 vCPUs (AMD EPYC).", "PBEsol single point of a film, in VASP (14 atoms): 319 s on 16 vCPUs (Intel Xeon).", "PBEsol relaxation of a molecule, in VASP, 2 runs (2 atoms): 10 to 11 s each on 16 vCPUs (Intel Xeon).", "PBEsol single point of a molecule, in VASP (2 atoms): 6 s on 16 vCPUs (Intel Xeon).", "RPBE single point of a film, in VASP (14 atoms): 185 s on 16 vCPUs (Intel Xeon).", "RPBE relaxation of a molecule, in VASP, 2 runs (2 atoms): 8 to 14 s each on 16 vCPUs (AMD EPYC).", "RPBE single point of a molecule, in VASP (2 atoms): 9 s on 16 vCPUs (AMD EPYC)."]}